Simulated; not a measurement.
{"series": "Core levels after a step on amorphous Ta₂O₅ with 4.7 OH per nm²: AlMe₂(OiPr) monomer loses one Me after another, the first as it arrives from the gas", "what_changes": "the number of ligands already lost", "about": "These values are gathered from the members' own records, and the series may have further members that aren't given here. A pair of members is compared in the methods that have both. The methods disagree on it if two put it in opposite orders, each by more than any stated margin, and it's otherwise too close to tell if one is within that margin. Signs are counted likewise. A percentage is null where the mean size is within the margin. Agreement between methods doesn't show that they're right.", "quantities": [{"quantity": "Al 2p3/2 binding energy from the clean face's vacuum level, in eV", "methods_and_checks": ["Plane-wave PAW DFT in VASP 6.6.1, as the difference of total energies with and without a core hole, corrected on a surface for the hole's periodic images. Each functional takes the same structure, which r²SCAN+rVV10 in our DFT code relaxed, mostly from a learned potential's proposal. Each element's binding energies are tied to one measured line, so the functionals' agreement on their size shows little, and it's their changes between members that test them. The runs have a frozen core, and on our test molecules r²SCAN's 2p shifts of Al, Si, P and S were on average 6 to 7% larger than all-electron PySCF's, by up to 0.6 eV, and some metals' were off by as large a share or more. A small shift whose initial- and final-state parts nearly cancel can be off by a larger one. A member with unlike atoms of an element gives the sort that its note names. Unless the quantity names an element, that atom can be of another element from one member to the next, as the one that binds comes first. Outside metals each face has its own zero, its vacuum level, so a change of binding energy between faces includes that of their potentials, and spectra wouldn't show it as it stands. Members can differ in their site and coverage, and their own records have the known errors."], "members": [{"member": "0", "note": "2p3/2 of Al in C4H10AlO, bonded to O and C, and to 2 O of the surface; its sort is unchecked against measurements", "r²SCAN": 78.21, "HSE06": 78.2, "PBEsol": 78.05}, {"member": "1", "note": "2p3/2 of Al in C3H7AlO, bonded to O, and to 3 O of the surface; its sort is unchecked against measurements", "r²SCAN": 79.39, "HSE06": 79.42, "PBEsol": 79.15}], "agreement": {"margin": 0.1, "all methods": {"on_each_member's_sign": {"agree": 2, "disagree": 0}, "on_each_pair's_order": {"agree": 1, "disagree": 0}}, "HSE06 against r²SCAN": {"on_each_member's_sign": {"agree": 2, "disagree": 0}, "on_each_pair's_order": {"agree": 1, "disagree": 0}, "mean_difference": 0.01, "mean_absolute_difference_as_percent_of_the_mean_size": 0.0, "mean_absolute_difference_in_changes_between_members_as_percent_of_their_mean_size": 3.4}, "PBEsol against r²SCAN": {"on_each_member's_sign": {"agree": 2, "disagree": 0}, "on_each_pair's_order": {"agree": 1, "disagree": 0}, "mean_difference": -0.2, "mean_absolute_difference_as_percent_of_the_mean_size": 0.3, "mean_absolute_difference_in_changes_between_members_as_percent_of_their_mean_size": 6.8}}}, {"quantity": "O 1s binding energy from the clean face's vacuum level, in eV", "methods_and_checks": ["Plane-wave PAW DFT in VASP 6.6.1, as the difference of total energies with and without a core hole, corrected on a surface for the hole's periodic images. Each functional takes the same structure, which r²SCAN+rVV10 in our DFT code relaxed, mostly from a learned potential's proposal. Each element's binding energies are tied to one measured line, so the functionals' agreement on their size shows little, and it's their changes between members that test them. The runs have a frozen core, and on our test molecules r²SCAN's 2p shifts of Al, Si, P and S were on average 6 to 7% larger than all-electron PySCF's, by up to 0.6 eV, and some metals' were off by as large a share or more. A small shift whose initial- and final-state parts nearly cancel can be off by a larger one. A member with unlike atoms of an element gives the sort that its note names. Unless the quantity names an element, that atom can be of another element from one member to the next, as the one that binds comes first. Outside metals each face has its own zero, its vacuum level, so a change of binding energy between faces includes that of their potentials, and spectra wouldn't show it as it stands. Members can differ in their site and coverage, and their own records have the known errors."], "members": [{"member": "0", "note": "1s of O in C4H10AlO, bonded to C and Al; its sort is unchecked against measurements", "r²SCAN": 535.67, "HSE06": 535.65, "PBEsol": 535.79}, {"member": "1", "note": "1s of O in C3H7AlO, bonded to C and Al; its sort is unchecked against measurements", "r²SCAN": 536.1, "HSE06": 536.11, "PBEsol": 536.16}], "agreement": {"margin": 0.1, "all methods": {"on_each_member's_sign": {"agree": 2, "disagree": 0}, "on_each_pair's_order": {"agree": 1, "disagree": 0}}, "HSE06 against r²SCAN": {"on_each_member's_sign": {"agree": 2, "disagree": 0}, "on_each_pair's_order": {"agree": 1, "disagree": 0}, "mean_difference": -0.005, "mean_absolute_difference_as_percent_of_the_mean_size": 0.0, "mean_absolute_difference_in_changes_between_members_as_percent_of_their_mean_size": 7.0}, "PBEsol against r²SCAN": {"on_each_member's_sign": {"agree": 2, "disagree": 0}, "on_each_pair's_order": {"agree": 1, "disagree": 0}, "mean_difference": 0.09, "mean_absolute_difference_as_percent_of_the_mean_size": 0.0, "mean_absolute_difference_in_changes_between_members_as_percent_of_their_mean_size": 14.0}}}, {"quantity": "C 1s binding energy from the clean face's vacuum level, in eV", "methods_and_checks": ["Plane-wave PAW DFT in VASP 6.6.1, as the difference of total energies with and without a core hole, corrected on a surface for the hole's periodic images. Each functional takes the same structure, which r²SCAN+rVV10 in our DFT code relaxed, mostly from a learned potential's proposal. Each element's binding energies are tied to one measured line, so the functionals' agreement on their size shows little, and it's their changes between members that test them. The runs have a frozen core, and on our test molecules r²SCAN's 2p shifts of Al, Si, P and S were on average 6 to 7% larger than all-electron PySCF's, by up to 0.6 eV, and some metals' were off by as large a share or more. A small shift whose initial- and final-state parts nearly cancel can be off by a larger one. A member with unlike atoms of an element gives the sort that its note names. Unless the quantity names an element, that atom can be of another element from one member to the next, as the one that binds comes first. Outside metals each face has its own zero, its vacuum level, so a change of binding energy between faces includes that of their potentials, and spectra wouldn't show it as it stands. Members can differ in their site and coverage, and their own records have the known errors."], "members": [{"member": "0", "note": "1s of C in C4H10AlO, bonded to 3 H and Al; its sort is unchecked against measurements", "r²SCAN": 287.93, "HSE06": 287.98, "PBEsol": 288.0}, {"member": "1", "note": "1s of C in C3H7AlO, bonded to H, O and 2 C; its sort is unchecked against measurements", "r²SCAN": 291.15, "HSE06": 291.23, "PBEsol": 291.13}], "agreement": {"margin": 0.1, "all methods": {"on_each_member's_sign": {"agree": 2, "disagree": 0}, "on_each_pair's_order": {"agree": 1, "disagree": 0}}, "HSE06 against r²SCAN": {"on_each_member's_sign": {"agree": 2, "disagree": 0}, "on_each_pair's_order": {"agree": 1, "disagree": 0}, "mean_difference": 0.065, "mean_absolute_difference_as_percent_of_the_mean_size": 0.0, "mean_absolute_difference_in_changes_between_members_as_percent_of_their_mean_size": 0.9}, "PBEsol against r²SCAN": {"on_each_member's_sign": {"agree": 2, "disagree": 0}, "on_each_pair's_order": {"agree": 1, "disagree": 0}, "mean_difference": 0.025, "mean_absolute_difference_as_percent_of_the_mean_size": 0.0, "mean_absolute_difference_in_changes_between_members_as_percent_of_their_mean_size": 2.8}}}, {"quantity": "shift from the substrate's own line, of a surface atom that the species has changed, in eV", "methods_and_checks": ["Plane-wave PAW DFT in VASP 6.6.1, as the difference of total energies with and without a core hole, corrected on a surface for the hole's periodic images. Each functional takes the same structure, which r²SCAN+rVV10 in our DFT code relaxed, mostly from a learned potential's proposal. Each element's binding energies are tied to one measured line, so the functionals' agreement on their size shows little, and it's their changes between members that test them. The runs have a frozen core, and on our test molecules r²SCAN's 2p shifts of Al, Si, P and S were on average 6 to 7% larger than all-electron PySCF's, by up to 0.6 eV, and some metals' were off by as large a share or more. A small shift whose initial- and final-state parts nearly cancel can be off by a larger one. A member with unlike atoms of an element gives the sort that its note names. Unless the quantity names an element, that atom can be of another element from one member to the next, as the one that binds comes first. Outside metals each face has its own zero, its vacuum level, so a change of binding energy between faces includes that of their potentials, and spectra wouldn't show it as it stands. Members can differ in their site and coverage, and their own records have the known errors."], "members": [{"member": "0", "note": "1s of surface O bonded to H and Ta, and to Al of the species; its sort is unchecked against measurements", "r²SCAN": 1.75, "HSE06": 1.68, "PBEsol": 1.59}, {"member": "1", "note": "1s of surface O bonded to 2 Ta, and to Al of the species; its sort is unchecked against measurements", "r²SCAN": 0.34, "HSE06": 0.32, "PBEsol": 0.28}], "agreement": {"margin": 0.1, "all methods": {"on_each_member's_sign": {"agree": 2, "disagree": 0}, "on_each_pair's_order": {"agree": 1, "disagree": 0}}, "HSE06 against r²SCAN": {"on_each_member's_sign": {"agree": 2, "disagree": 0}, "on_each_pair's_order": {"agree": 1, "disagree": 0}, "mean_difference": -0.045, "mean_absolute_difference_as_percent_of_the_mean_size": 4.3, "mean_absolute_difference_in_changes_between_members_as_percent_of_their_mean_size": 3.5}, "PBEsol against r²SCAN": {"on_each_member's_sign": {"agree": 2, "disagree": 0}, "on_each_pair's_order": {"agree": 1, "disagree": 0}, "mean_difference": -0.11, "mean_absolute_difference_as_percent_of_the_mean_size": 10.5, "mean_absolute_difference_in_changes_between_members_as_percent_of_their_mean_size": 7.1}}}]}